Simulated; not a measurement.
{"formula": "Sc8BiSb5", "space_group": "I-4", "property": "relaxed structure and formation energy", "method": {"name": "r²SCAN", "program": "dft", "known_error": "On compounds other than oxides and halides in our tests, it missed measured formation enthalpies by 0.06 eV per atom and volumes by 1.6% on average. Its competing phases and elements may have used any of our builds. Put on one zero, their energies agreed within 0.13 meV per atom in nine of ten, but about one magnetic run in fifty ended in another state."}, "notes": ["A learned potential took the relaxation's first steps, and DFT finished it. No distortion of lower symmetry was looked for, except any that an order of spins or orbitals brings, so the crystal may be unstable against one.", "The values with spin–orbit coupling rest on a further run, with no atom moved and the spins started along c. All the others leave it out.", "The hull is built from a list of measured and predicted phases of these elements, in the same method. Most of those were relaxed by a learned potential and then loosely by DFT, which in a few left the potential's cell as it was.", "In our tests the cohesive energies of 22 transition metals missed by 0.4 eV per atom on average, and a compound carries its elements' errors in proportion.", "Without spin–orbit coupling, which lowers free atoms of Tl, Pb, Bi and Po, the cohesive energy is too high.", "The states at the Fermi level are averaged over about 0.1 eV.", "A label such as Sc1 counts that element's sites, in the structure's order.", "Our list of phases has no other structure of this formula, so none was compared.", "r²SCAN can give a metal moments that are too large, or that the real one lacks, and can choose the wrong order."], "structure": {"cell": {"a": 8.75, "c": 8.746}, "sites": [["Sc", "8g", 0.0788, 0.1738, 0.3013], ["Sc", "8g", 0.0783, 0.3313, 0.9527], ["Bi", "2a", 0, 0, 0], ["Sb", "2c", 0, 0.5, 0.25], ["Sb", "8g", 0.1259, 0.2496, 0.6267]], "relaxed_in": "r²SCAN", "before_relaxation": {"source": "a calculated one from the Alexandria database", "space_group": "I-4", "cell": {"a": 8.746, "c": 8.716}, "sites": [["Sc", "8g", 0.0763, 0.1761, 0.3046], ["Sc", "8g", 0.0762, 0.3312, 0.9504], ["Bi", "2a", 0, 0, 0], ["Sb", "2c", 0, 0.5, 0.25], ["Sb", "8g", 0.1268, 0.2496, 0.6276]]}}, "values": {"formation_energy_eV_per_atom": -0.974, "energy_above_hull_meV_per_atom": 25, "cohesive_energy_eV_per_atom": 4.35, "band_gap_eV": 0.0, "states_at_fermi_level_per_eV_per_atom": 0.33, "unenhanced_sommerfeld_coefficient_mJ_per_K2_per_mol_of_atoms": 0.78, "density_g_per_cm3": 5.84, "volume_Å3_per_atom": 23.91, "magnetic_order": "ferromagnetic", "kind_of_order_is_decided_in_this_method": true, "net_moment_μB_per_formula_unit": 5.9, "formation_energy_with_spin_orbit_eV_per_atom": -0.969, "band_gap_with_spin_orbit_eV": 0.0, "states_at_fermi_level_with_spin_orbit_per_eV_per_atom": 0.34, "dimensions_of_bonding": 3, "is_polar": false, "nearest_neighbours_Å": {"Sc–Sb": 2.95, "Sc–Bi": 3.01}, "neighbours": {"Sc1": "5 Sb (1 at 2.95, 2 at 2.97 and 2 at 3.08 Å), 1 Bi at 3.12 Å and 3 Sc (1 at 3.28, 1 at 3.34 and 1 at 3.35 Å)", "Sc2": "5 Sb at 2.97 to 3.08 Å, 1 Bi at 3.01 Å and 3 Sc (1 at 3.25, 1 at 3.28 and 1 at 3.35 Å)", "Bi": "8 Sc (4 at 3.01 and 4 at 3.12 Å)", "Sb1": "8 Sc (4 at 2.97 and 4 at 3.07 Å)", "Sb2": "8 Sc at 2.95 to 3.08 Å"}, "lowest_mixture_of_other_formulas": [{"formula": "Sc5Sb3", "space_group": "Pnma", "share_of_atoms": 0.571, "formation_energy_eV_per_atom": -0.973, "structure_is_from": "the Materials Project"}, {"formula": "Sc2BiSb", "space_group": "P6_3/mmc", "share_of_atoms": 0.286, "formation_energy_eV_per_atom": -0.99, "structure_is_by_analogy": true}, {"formula": "ScSb", "space_group": "Fm-3m", "share_of_atoms": 0.143, "formation_energy_eV_per_atom": -1.121, "structure_is_from": "the Materials Project"}], "energy_above_that_mixture_meV_per_atom": 25}, "notes_on_the_results": {"notes": ["The formation energy is relative to hcp Sc (ferromagnetic in r²SCAN, unlike the real metal; the moments lower that metal by about 40 meV per Sc atom), rhombohedral Bi and rhombohedral Sb."]}, "run_times": {"relaxation_and_ground_state": ["The learned potential PET-MAD, first guess at the structure, which DFT may not use (14 atoms): 11 s on 4 vCPUs (Intel Xeon).", "r²SCAN single point, 3 runs (14 atoms): from 17 s (96 k-points, light settings) to 42 s (96 k-points, spin-polarised, light settings) on 4 vCPUs (AMD EPYC), summing to 80 s.", "r²SCAN single point, 9 runs (spin-polarised): from 19 s (28 atoms, 48 k-points, light settings) to 65 s (28 atoms, 128 k-points) on 16 vCPUs (AMD EPYC), summing to 5.5 min.", "r²SCAN relaxation, 2 runs (spin-polarised): 31 s (14 atoms, 108 k-points, 5 steps) and 49 s (28 atoms, 60 k-points, 4 steps) on 16 vCPUs (AMD EPYC).", "r²SCAN single point (14 atoms, 96 k-points, spin-polarised, light settings): 2.0 min on 4 vCPUs (AMD EPYC).", "r²SCAN single point, 2 runs (14 atoms, 96 k-points, spin-polarised, light settings): 2.8 to 3.0 min each on 16 vCPUs (AMD EPYC).", "r²SCAN single point with band energies, 3 runs (14 atoms, 256 k-points, spin-polarised): from 35 s (bands at 19 k-points) to 68 s (bands at 134 k-points) on 16 vCPUs (AMD EPYC), summing to 2.4 min.", "r²SCAN single point with density of states (14 atoms, 4×4×4 k-mesh, 8×8×8 k-mesh for the density of states, spin-polarised): 29 s on 16 vCPUs (AMD EPYC).", "r²SCAN+SOC single point with density of states (14 atoms, 4×4×4 k-mesh, 8×8×8 k-mesh for the density of states): 1.8 min on 16 vCPUs (AMD EPYC).", "Together these used 4.9 vCPU-hours."]}}